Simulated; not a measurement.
{"formula": "Mg14ZnNiO16", "space_group": "P4/mmm", "property": "refractive index and optical absorption", "method": {"name": "r²SCAN+U by independent particles, moved to HSE06's gap, without excitons, local fields, phonons or spin–orbit coupling", "program": "dft", "known_error": "We have no test on magnets, and in our tests on 54 other crystals with direct gaps over 1.2 eV, it missed the refractive index measured below the gap by 3% on average."}, "notes": ["In a magnet one shift for all transitions is crude, and those within an ion's own shell, which colour many such crystals, are missing.", "The onsets share the error of HSE06's gap. In our tests on 44 magnetic insulators of 3d metals, HSE06 missed the measured gap, mostly an edge of absorption, by 0.7 eV on average, and was usually too wide.", "The remaining notes are on the crystal's structure and ground state.", "In our tests on oxides of divalent Mn or Ni, the gap in r²SCAN with a U was mostly too narrow, by up to 1.8 eV.", "r²SCAN+U can choose the wrong magnetic order, or give one to a crystal that really has none."], "values": {"refractive_index_at_long_wavelengths": 1.72, "electronic_permittivity": 2.94, "refractive_index_at_589_nm": 1.73, "refractive_index_at_589_nm_by_polarisation": {"across c": 1.73, "along c": 1.74}, "birefringence_at_long_wavelengths": 0.012, "birefringence_at_589_nm": 0.013, "abbe_number": 63, "onset_of_direct_absorption_at_1_per_μm_eV": 5.83, "onset_above_band_gap_eV": 0.18, "onset_of_direct_absorption_at_10_per_μm_eV": 5.91, "direct_absorption_at_589_nm_per_μm": 0, "efficiency_of_an_ideal_solar_cell_0.5_μm_thick_by_direct_absorption_percent": 0.0}, "structure": {"cell": {"a": 8.413, "c": 4.208}, "sites": [["Mg", "2e", 0, 0.5, 0.5], ["Mg", "4k", 0.2505, 0.2505, 0.5], ["Mg", "4l", 0.2501, 0, 0], ["Mg", "4n", 0.251, 0.5, 0], ["Zn", "1b", 0, 0, 0.5], ["Ni", "1d", 0.5, 0.5, 0.5], ["O", "1a", 0, 0, 0], ["O", "1c", 0.5, 0.5, 0], ["O", "2f", 0, 0.5, 0], ["O", "4j", 0.25, 0.25, 0], ["O", "4m", 0.2532, 0, 0.5], ["O", "4o", 0.2492, 0.5, 0.5]], "relaxed_in": "r²SCAN+U (U = 2.4 eV on Ni)", "starting_structure": "a calculated one from the Materials Project"}, "ground_state": {"method": "r²SCAN+U", "program": "dft", "energy_above_hull_meV_per_atom": 7, "magnetic_order": "antiferromagnetic"}, "notes_on_the_results": {"notes": ["Every transition is moved up by 1.47 eV, which makes the least direct gap 5.67 eV, as in HSE06. The band gap in HSE06 is 5.65 eV, and without phonons nothing is absorbed between the two. The calculated cell, of 64 atoms, is nearly 32 copies of a smaller one, whose bands it folds together, so the least direct gap here may be an indirect gap of that smaller cell.", "The transition across r²SCAN+U's least direct gap is forbidden or nearly so: its Kane energy 2|p|²/m is under 0.01 eV. The first transition at that point whose mean Kane energy is 1 eV or more lies 2.04 eV higher.", "Some polarisation reaches 1 per μm at 5.80 eV, and at 6.21 eV all of them do, a spread of 0.40 eV. By axis, it is first reached at 6.20 eV across c and 5.80 eV along c.", "Up to 13 eV, the mean ε₂, smoothed by 0.1 eV, has peaks of 0.59 at 6.0 eV and 2.9 at 11.4 eV."]}, "run_times": {"this_property": ["HSE06 single point with band energies (64 atoms, 6 k-points, bands at 4 k-points, spin-polarised): 54 s on 32 vCPUs (AMD EPYC).", "r²SCAN+U single point with independent-particle optics (64 atoms, 90 k-points, 425 bands, k·p interpolation between the k-points, spin-polarised): 3.9 min on 16 vCPUs (AMD EPYC).", "r²SCAN+U single point with independent-particle optics (64 atoms, 90 k-points, 1 k-point for the optics, 105 empty bands, spin-polarised): 3.0 min on 16 vCPUs (AMD EPYC).", "Together these used 2.3 vCPU-hours."]}}